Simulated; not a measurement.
{"formula": "Ba2Au5Ga3", "space_group": "P-4m2", "property": "plasma frequency and Fermi velocity", "method": {"name": "r²SCAN", "program": "The DFT code and BoltzTraP2 26.3.1", "known_error": "In our tests on 28 metals, its plasma frequencies missed the measured ones by 13% in the median and were mostly too high, most of all in the magnets Fe and FeSn, at 1.7 and 2.6 times the measured."}, "notes": ["BoltzTraP2 interpolated the bands from 594 irreducible k-points. The sums over the Fermi surface are at 300 K, without spin–orbit coupling. The plasma frequency is Drude's, unscreened. All electrons are taken to have one mean free path λ, which isn't calculated. Correlations that make electrons heavier are left out."], "values": {"plasma_frequency_eV": 4.06, "rms_fermi_velocity_1e5_m_per_s": 6.84, "resistivity_times_mean_free_path_1e-16_ohm_m2": 21.6, "lowest_plasma_frequency_eV": 2.51, "highest_plasma_frequency_eV": 4.64, "resistivity_times_mean_free_path_along_best_axis_1e-16_ohm_m2": 16.8, "resistivity_times_mean_free_path_along_worst_axis_1e-16_ohm_m2": 49.5}, "structure": {"cell": {"a": 4.585, "c": 11.082}, "sites": [["Ba", "2g", 0, 0.5, 0.2413], ["Au", "1a", 0, 0, 0], ["Au", "1b", 0.5, 0.5, 0], ["Au", "1c", 0.5, 0.5, 0.5], ["Au", "2g", 0, 0.5, 0.8484], ["Ga", "1d", 0, 0, 0.5], ["Ga", "2g", 0, 0.5, 0.6191]], "relaxed_in": "r²SCAN", "starting_structure": "a calculated one from the Alexandria database"}, "ground_state": {"method": "r²SCAN", "program": "dft", "energy_above_hull_meV_per_atom": 53, "magnetic_order": "none"}, "notes_on_the_results": {"notes": ["The plasma frequency is 4.64 eV in the ab plane and 2.51 along c, with a root mean square of 4.06. On their own k-mesh, these sums have 0.31 states per eV and atom at the Fermi level.", "The resistivity times λ is 16.8 × 10⁻¹⁶ Ω m² in the ab plane and 49.5 along c, with a harmonic mean of 21.6.", "The remaining notes are on the crystal's structure and ground state.", "Another structure of this formula, one from Alexandria in space group Ibam, lies 40 meV per atom below the crystal."]}, "run_times": {"this_property": ["r²SCAN single point with band energies (10 atoms, 196 k-points, bands at 40 k-points): 52 s on 4 vCPUs (Intel Xeon).", "r²SCAN single point with band energies, 6 runs (10 atoms, 196 k-points): from 29 s (bands at 98 k-points) to 64 s (bands at 320 k-points) on 16 vCPUs (Intel Xeon), summing to 4.6 min.", "BoltzTraP2, band interpolation and Boltzmann transport, 4 runs (10 atoms, 6 bands): from 4 s (40 irreducible k-points) to 7 s (594 irreducible k-points) on 4 vCPUs (Intel Xeon), summing to 23 s.", "Together these used 79 vCPU-minutes."]}}